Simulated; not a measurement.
{"conductor": "Rh (fcc)", "boundary": "Σ7 (321)[-111] symmetric tilt boundary", "disorientation_deg": 38.2, "guest": "F", "series": ["The resistance that guests add to the Σ7 (321)[-111] symmetric tilt boundary of Rh (fcc)", "The resistance that F adds to conductors' grain boundaries"], "method": "Landauer transmission at zero bias between two semi-infinite perfect crystals, from plane-wave PAW DFT in our DFT code, in r²SCAN, PBEsol and LAK (the meta-GGA of Lebeda, Aschebrock and Kümmel), all on one structure. The junction's potential comes from a slab of 96 atoms, with about 15 Å or more of each crystal, k-points that span 38 Å or more, a Gaussian smearing of 0.1 eV and no search for lower electronic states. Each crystal's potential comes from a bulk run of its own. The plane waves fade out smoothly around 570 eV in r²SCAN, 510 eV in PBEsol and 570 eV in LAK. The conductance per area, G, is averaged over the electrons' energies at 300 K, with the atoms at rest, and is summed over 433 inequivalent k-points in r²SCAN, which the program refined. With G₁ and G₂ the perfect crystals' ballistic conductances, the specific resistance is 1/G − (1/G₁ + 1/G₂)/2, a formula that takes the arriving electrons' directions to be randomised. 1 fΩ m² is 10⁻¹⁵ Ω m². Those sizes and methods are of the cell with 3.7 guests per nm². The clean boundary has the same cutoffs, in its own repeat.", "structure_found_by": "The clean boundary is flat, ordered and at 0 K. 1,778 trials on interatomic potentials, ranked by the learned potential PET-MAD, proposed its forms. r²SCAN relaxed the best in a periodic bicrystal, whose boundaries are about 12 Å apart, and this is the lowest that ended soundly, or the simplest that ties with it. It was then set between two perfect crystals at r²SCAN's lattice, which were held at the offset of that bicrystal's grains, and r²SCAN relaxed the 19 Å between them again, in a slab with about 7 Å or more of each. At 1.23 guests per nm², a learned potential proposed the guest's sites, r²SCAN relaxed 7 of them, and the lowest sound one was taken. Each denser cell starts from that site in a smaller repeat, with no new search, so it needn't be the lowest form at its coverage, and whether it would form wasn't calculated. Every cell was relaxed as a bicrystal with guests at one of its two boundaries, whose grains could part and slide, and then between perfect crystals as the clean one was. The guests are an ordered array, and not a random one. The dilute guest had no moment over 0.1 μB, so no cell has spin.", "tests": "On 15 ordered grain boundaries in 11 conductors, 25 Å of each crystal in the slab changed the resistance by at most 0.5%. Relaxing a region about 10 Å thicker around each of those boundaries changed its resistance by at most 2%. As a second code, SIESTA with TBtrans repeated 200 of our smaller ordered boundaries in PBEsol, on the same structures and by the same formula. Of those, 95 had a guest, and 183 were drawn at random. It gave no result on 2 more. Our DFT code's whole resistance differed from SIESTA's by a median 1.3%, and by at most 20%. In seven null tests, in which the guest was the host's own atom in a shaken supercell, the resistance came within 1.5% of the clean boundary's, and our margin for a real change is twice that. Without the refined run, what the guests add in the main method moved by a median 0.2% of the clean boundary's resistance, and by at most 3%, in 51 cells of 19 cases. A null test at copper's coherent twin was then 3.6% off, so without that run the margin is 7% at a boundary that reflects under a tenth.", "lab_check": "We found no usable measurement of what a known amount of an impurity adds to a boundary's resistance. On elemental metals' clean boundaries this method missed its lab check, as in earlier studies, since real polycrystals resisted up to several times as much.", "the_dilute_site": {"about": "In r²SCAN, PBEsol and RPBE, on r²SCAN's structures, scaled to each method's lattice, at a fixed length and at 0 K. A negative energy favours the boundary over the guest's lowest site in the bulk. In 20 tests, twice the area moved such an energy by about 0.04 eV on average (3 to 6% of the mean size), and by 0.2 eV at most. The lab check above isn't of these energies.", "sort": "in place of Rh", "distance_from_the_boundary's_plane_A": 0.37, "segregation_energy_eV": {"r²SCAN": -1.4, "PBEsol": -1.46, "RPBE": -1.29}}, "by_coverage": [{"guests_per_nm2": 1.23, "guests'_spacing_along_their_rows_and_between_those_A": [8.5, 9.6], "doubts": ["Some of these results are doubtful; see the notes after them."], "results": {"r²SCAN": {"specific_resistance_fOhm_m2": 0.526, "conductance_per_fOhm_m2": 1.043, "perfect_crystal's_ballistic_conductance_per_fOhm_m2": 2.31, "percent_of_channels_reflected": 54.9, "program's_estimate_of_the_k_sum's_error_in_the_conductance_percent": 0.8}, "PBEsol": {"specific_resistance_fOhm_m2": 0.528, "conductance_per_fOhm_m2": 1.038, "perfect_crystal's_ballistic_conductance_per_fOhm_m2": 2.3, "percent_of_channels_reflected": 54.8, "program's_estimate_of_the_k_sum's_error_in_the_conductance_percent": 0.9}, "LAK": {"specific_resistance_fOhm_m2": 0.519, "conductance_per_fOhm_m2": 1.054, "perfect_crystal's_ballistic_conductance_per_fOhm_m2": 2.33, "percent_of_channels_reflected": 54.7, "program's_estimate_of_the_k_sum's_error_in_the_conductance_percent": 0.8}}, "clean_boundary's_specific_resistance_fOhm_m2": {"r²SCAN": 0.503, "PBEsol": 0.507, "LAK": 0.495}, "added_resistance_fOhm_m2": {"r²SCAN": 0.023, "PBEsol": 0.021, "LAK": 0.024}, "added_as_percent_of_the_clean": {"r²SCAN": 5, "PBEsol": 4, "LAK": 5}, "agreement": "All 3 methods with a value have it raise the resistance, by 4% to 5%.", "in_r²SCAN": {"guest's_neighbours_within_1.25_times_its_shortest_bonds_A": {"Rh": [2.27, 2.28, 2.36, 2.38, 2.7]}, "widening_over_the_clean_boundary_A": -0.01, "grains'_slide_from_the_start_A": 0.12, "largest_change_in_a_distance_under_3.5_A_from_the_start_A": 0.07, "guest's_Bader_charge_e": -0.69}, "notes_on_the_results": {"doubts": ["In r²SCAN and PBEsol and LAK this cell or the clean one lacks the second, refined self-consistent run, so their difference is less sure."]}}, {"guests_per_nm2": 3.7, "guests'_spacing_along_their_rows_and_between_those_A": [4.7, 5.8], "doubts": ["Some of these results are doubtful; see the notes after them."], "results": {"r²SCAN": {"specific_resistance_fOhm_m2": 0.604, "conductance_per_fOhm_m2": 0.9645, "perfect_crystal's_ballistic_conductance_per_fOhm_m2": 2.31, "percent_of_channels_reflected": 58.2, "program's_estimate_of_the_k_sum's_error_in_the_conductance_percent": 0.9}, "PBEsol": {"specific_resistance_fOhm_m2": 0.602, "conductance_per_fOhm_m2": 0.9637, "perfect_crystal's_ballistic_conductance_per_fOhm_m2": 2.29, "percent_of_channels_reflected": 58.0, "program's_estimate_of_the_k_sum's_error_in_the_conductance_percent": 0.8}, "LAK": {"specific_resistance_fOhm_m2": 0.598, "conductance_per_fOhm_m2": 0.9724, "perfect_crystal's_ballistic_conductance_per_fOhm_m2": 2.33, "percent_of_channels_reflected": 58.2, "program's_estimate_of_the_k_sum's_error_in_the_conductance_percent": 0.8}}, "clean_boundary's_specific_resistance_fOhm_m2": {"r²SCAN": 0.503, "PBEsol": 0.507, "LAK": 0.495}, "added_resistance_fOhm_m2": {"r²SCAN": 0.1, "PBEsol": 0.095, "LAK": 0.104}, "added_as_percent_of_the_clean": {"r²SCAN": 20, "PBEsol": 19, "LAK": 21}, "agreement": "All 3 methods with a value have it raise the resistance, by 19% to 21%.", "in_r²SCAN": {"guest's_neighbours_within_1.25_times_its_shortest_bonds_A": {"Rh": [2.1, 2.14, 2.51]}, "widening_over_the_clean_boundary_A": -0.03, "grains'_slide_from_the_start_A": 0.47, "largest_change_in_a_distance_under_3.5_A_from_the_start_A": 0.6, "guest's_Bader_charge_e": -0.68}, "notes_on_the_results": {"doubts": ["From its start at the searched site the grains slid by 0.5 Å, and neighbours' distances changed by up to 0.6 Å. So the boundary has changed its form, and the added resistance includes that.", "In r²SCAN and PBEsol and LAK this cell or the clean one lacks the second, refined self-consistent run, so their difference is less sure."]}}], "the_boundary": {"about": "In r²SCAN, for the clean boundary in the periodic bicrystal. A bond joins atoms within 3.24 Å. An atom is disturbed if its neighbours lie, as a root mean square, over a tenth of the shortest bond from their places in either grain.", "lattice_constants_A": [3.801, 3.801, 3.801], "energy_J_m2": 1.349, "excess_volume_A3_per_A2": 0.25, "repeat's_area_A2": 27.0, "the_boundary's_plane_is": "a glide plane", "disturbed_atoms_per_nm2": 37.0, "net_bonds_missing_per_nm2": 22.2, "shortest_distances_A": {"bicrystal": {"Rh–Rh": 2.48}, "bulk": {"Rh–Rh": 2.69}}}, "structure_at_3.7_guests_per_nm2": {"guest's_place_among_the_atoms_between_counted_from_0": 16, "repeat_in_the_plane_A": [[4.3886, 4.1051, 0.0], [-2.1943, 4.1051, 0.0]], "lower_crystal": {"fills_the_heights_below_A": 3.178, "vectors_A": [[-2.1943, 4.1051, 0.0], [-4.3886, -4.1051, 0.0], [0.0, -2.639, 0.5079]], "atoms_A": [["Rh", 0.539, 0.744, 6.479]]}, "atoms_between_A": [["Rh", 0.536, 4.267, 3.421], ["Rh", 0.528, 1.623, 3.952], ["Rh", -1.663, 3.098, 4.445], ["Rh", 2.721, 4.559, 4.957], ["Rh", 0.535, 6.035, 5.472], ["Rh", 0.533, 3.393, 5.952], ["Rh", 0.538, 0.753, 6.481], ["Rh", 2.739, 6.327, 6.979], ["Rh", 2.727, 3.667, 7.488], ["Rh", 0.539, 5.141, 8.003], ["Rh", 0.518, 2.504, 8.512], ["Rh", -1.655, 3.955, 9.031], ["Rh", 2.74, 5.419, 9.479], ["Rh", 2.712, 2.788, 10.024], ["Rh", 0.553, 4.298, 10.554], ["Rh", 0.564, 1.634, 11.006], ["F", 2.778, 6.646, 11.864], ["Rh", 2.771, 4.506, 11.922], ["Rh", -0.772, 4.187, 12.852], ["Rh", 1.439, 2.654, 13.249], ["Rh", 1.359, 5.295, 13.88], ["Rh", 3.617, 3.871, 14.329], ["Rh", -0.797, 2.391, 14.812], ["Rh", -0.819, 5.036, 15.341], ["Rh", 1.393, 3.561, 15.85], ["Rh", 1.399, 6.202, 16.346], ["Rh", 3.586, 4.747, 16.862], ["Rh", -0.805, 3.28, 17.374], ["Rh", 1.396, 1.819, 17.864], ["Rh", 1.391, 4.455, 18.383], ["Rh", 1.389, 7.093, 18.896], ["Rh", -0.803, 1.519, 19.393], ["Rh", -0.805, 4.153, 19.9], ["Rh", 1.393, 2.69, 20.409], ["Rh", 1.389, 5.327, 20.914], ["Rh", 3.588, 3.865, 21.434]], "upper_crystal": {"fills_the_heights_above_A": 21.681, "vectors_A": [[2.1943, -4.1051, 0.0], [4.3886, 4.1051, 0.0], [0.0, 2.639, 0.5079]], "atoms_A": [["Rh", 1.397, 7.083, 18.888]]}}, "run_times": ["r²SCAN relaxation between two leads, in our DFT code (64 atoms): 12 s on one H200.", "r²SCAN relaxation of a bicrystal and its third vector, in our DFT code, 2 runs (144 atoms): 154 to 279 s each on 32 vCPUs (AMD EPYC, Intel Xeon).", "r²SCAN relaxation between two leads, in our DFT code, 2 runs (64 to 192 atoms): 166 to 991 s each on 32 vCPUs (AMD EPYC, Intel Xeon).", "r²SCAN transmission in our DFT code, 3 runs (96 to 288 atoms): 71 to 463 s each on one H100.", "PBEsol transmission in our DFT code, 3 runs (96 to 288 atoms): 66 to 401 s each on one H100.", "LAK transmission in our DFT code, 2 runs (96 to 288 atoms): 77 to 495 s each on one H100.", "LAK transmission in our DFT code (96 atoms): 832 s on 32 vCPUs (Intel Xeon).", "r²SCAN relaxation of a bicrystal and its third vector, in our DFT code, 2 runs (48 atoms): 109 to 190 s each on 16 vCPUs (AMD EPYC, Intel Xeon)."]}